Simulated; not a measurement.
{"formula": "MgIn2Te4", "space_group": "P-42m", "property": "orbital make-up of the electronic states", "method": {"name": "r²SCAN+rVV10, with Löwdin's projections of the states", "program": "our DFT code", "known_error": "In our tests on 61 crystals, our DFT code and VASP agreed within 0.05 eV on a centre and 1 point on a share nine times in ten, but another choice of orbitals often changes a share by 10 to 60% of itself, and typically moves a centre by 0.1 eV, or by 0.3 for an early metal's d and 0.7 for a metal's p."}, "notes": ["Our DFT code projects the states on free atoms' orbitals, made orthogonal by Löwdin's method, and our own script averages over energy, so counts and shares are approximate.", "A shell's centre is the mean energy of the middle 80% of its filled states, over all its element's atoms, and its marks are the means around their 10% and 90% points. Its count includes its share of the bonds, so a formally empty shell has one too.", "Energies are from the valence-band top, and states are counted down to −17 eV. A shell may have gaps between its marks, so its centre is a mean and needn't be a level. Weight in a distant band can pull a mark far out, and the centre too.", "The shares of the highest filled and the lowest empty state are means over any states that are degenerate with them. Those within 0.3 eV can differ, since a flatter band nearby can outweigh that state.", "The rest of the states lies in shells that aren't named, such as most elements' outer s, or in no orbital, as between the atoms. Most metals' empty p shells aren't projected on, so their neighbours' counts and shares take in part of that weight.", "These states are calculated without spin–orbit coupling, which would split In 5p and Te 5p.", "The remaining notes are on the crystal's structure and ground state.", "The gap in r²SCAN+rVV10 is typically 20 to 30% too narrow, by our tests.", "With spin–orbit coupling a gap in r²SCAN+rVV10 is usually too narrow, so it needn't be nearer the real one than the gap without."], "structure": {"cell": {"a": 6.244, "c": 6.311}, "sites": [["Mg", "1a", 0, 0, 0], ["In", "2f", 0.5, 0, 0.5], ["Te", "4n", 0.2717, 0.2717, 0.2261]], "relaxed_in": "r²SCAN+rVV10", "starting_structure": "a calculated one from the Alexandria database"}, "values": {"filled_shells": {"In 5s": {"electrons_per_atom": 1.1, "centre_eV": -5.69, "lower_mark_eV": -10.9, "upper_mark_eV": -3.8}, "In 5p": {"electrons_per_atom": 1.7, "centre_eV": null, "lower_mark_eV": null, "upper_mark_eV": -1.2}, "Te 5s": {"electrons_per_atom": 1.8, "centre_eV": -10.47, "lower_mark_eV": -11.1, "upper_mark_eV": -7.4}, "Te 5p": {"electrons_per_atom": 4.6, "centre_eV": -1.83, "lower_mark_eV": -4.2, "upper_mark_eV": -0.4}}, "shares_within_0.3_eV_of_the_valence_band_top_percent": {"Te 5p": 93, "In 5p": 3, "Te 5s": 2, "the rest": 2}, "shares_within_0.3_eV_of_the_conduction_band_bottom_percent": {"In 5s": 40, "Te 5p": 40, "Te 5s": 7, "In 5p": 6, "the rest": 7}, "shares_of_the_highest_filled_state_percent": {"Te 5p": 94, "In 5p": 3, "Te 5s": 2, "the rest": 2}, "shares_of_the_lowest_empty_state_percent": {"In 5s": 44, "Te 5p": 36, "Te 5s": 13, "the rest": 7}}, "ground_state": {"method": "r²SCAN+rVV10", "program": "our DFT code", "energy_above_hull_meV_per_atom": 0, "magnetic_order": "none"}, "notes_on_the_results": {"notes": ["Part of In 5p lies far down, among the s bands, which pull its lower mark down to −10.5 eV, and can pull its centre too, which comes out at −4.08 eV, so neither is given as a value."]}, "run_times": {"this_property": ["Our DFT code, r²SCAN+rVV10 single point with density of states (7 atoms, 4×4×4 k-mesh, 9×9×9 k-mesh for the density of states): 17 s on 16 vCPUs (AMD EPYC)."]}}